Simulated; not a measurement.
{"formula": "Cd2Mn3O8", "space_group": "C2/m", "property": "effective masses", "method": {"name": "r²SCAN+U without spin–orbit coupling or phonons, as the bare bands' conductivity masses, averaged over each edge's carriers at 300 K", "program": "The DFT code and BoltzTraP2 26.3.1"}, "notes": ["A carrier's mass is the harmonic mean over directions.", "The distance to the next band is the least at one k-point, among the states within 0.1 eV of the edge.", "A density-of-states mass is that of one band with both spins which would hold as many carriers.", "The moments are held in their order, which a real crystal may have lost at 300 K. Another order, even of nearly the same energy, can halve or double a heavy mass.", "These masses can depend strongly on the U, and with the same U two codes differed by a quarter in one of our tests. Real carriers in such a crystal may hop as small polarons, which are left out.", "Coordinates of k are in the reciprocal axes of the conventional cell.", "The remaining notes are on the crystal's structure and ground state.", "In our tests on oxides, the gap in r²SCAN with a U missed measured ones by 0.5 eV on average, and was about as often too wide as too narrow.", "r²SCAN+U can choose the wrong magnetic order, or give one to a crystal that really has none."], "caution": "Some of these results are doubtful; see the notes after them.", "structure": {"cell": {"a": 10.789, "b": 5.817, "c": 4.944, "beta": 109.08}, "sites": [["Cd", "4i", 0.2789, 0, 0.8394], ["Mn", "2a", 0, 0, 0], ["Mn", "4h", 0, 0.2585, 0.5], ["O", "4i", 0.0973, 0, 0.4013], ["O", "4i", 0.3966, 0, 0.5483], ["O", "8j", 0.1027, 0.2225, 0.8891]], "relaxed_in": "r²SCAN+U (U = 1.7 eV on Mn)", "starting_structure": "a measured one from the Crystallography Open Database"}, "values": {"electron_mass_mₑ": 1.6, "electron_masses_by_direction_mₑ": {"along b": 1.4, "at 7° from the normal to the bc plane": 1.5, "at 7° from c": 2.3}, "electron_density_of_states_mass_mₑ": 3.2, "effective_density_of_conduction_states_at_300_K_per_cm3": 1.4e+20, "conduction_bottom_at": "near k = (0.03, 0.4, 0.31)", "distance_to_the_next_conduction_band_of_its_spin_eV": 0.04, "distance_to_the_conduction_bottom_of_the_other_spin_eV": 0.59, "hole_mass_mₑ": 3.4, "hole_masses_by_direction_mₑ": {"at 5° from the normal to the bc plane": 2.2, "along b": 3.1, "at 5° from c": 8.2}, "hole_density_of_states_mass_mₑ": 3.3, "effective_density_of_valence_states_at_300_K_per_cm3": 1.5e+20, "valence_top_at": "near k = (0.21, 0, −0.22)", "distance_to_the_next_valence_band_of_its_spin_eV": 0.15, "distance_to_the_valence_top_of_the_other_spin_eV": 0.34}, "ground_state": {"method": "r²SCAN+U", "program": "dft", "energy_above_hull_meV_per_atom": 0, "magnetic_order": "ferromagnetic", "kind_of_order_is_decided_in_this_method": false}, "notes_on_the_results": {"notes": ["HSE06 puts the conduction bottom near k = (0.2, 0, −0.4), so the electrons' masses may differ from these.", "The gap of these bands, 1.80 eV, is well under HSE06's, 3.01, but HSE06 can overstate the gaps of such compounds, so either may be the nearer.", "The remaining notes are on the crystal's structure and ground state.", "The magnetic order is undecided, since the lowest states are too close to rank with confidence.", "The gap depends on the order: in r²SCAN+U and on the same k-points, another state, with opposed spins and no net moment, has a gap that is 0.27 eV wider."], "on_the_method": {"known_error": "We have no test on magnets or on bands as narrow as its holes', whose masses depend strongly on the functional and the U, and whose real carriers often hop as small polarons."}}, "run_times": {"this_property": ["r²SCAN+U single point with band energies, 6 runs (13 atoms, 288 k-points, spin-polarised): from 9 s (bands at 2 k-points) to 35 s (bands at 320 k-points) on 16 vCPUs (AMD EPYC), summing to 2.4 min.", "BoltzTraP2, band interpolation and Boltzmann transport (13 atoms, 6 bands, 620 irreducible k-points): 14 s on 4 vCPUs (AMD EPYC).", "Together these used 39 vCPU-minutes."]}}